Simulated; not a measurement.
{"formula": "La5Fe2Ag", "space_group": "I4/mcm", "property": "Bader charges", "method": {"name": "r²SCAN, with Bader's analysis of the density", "program": "our DFT code", "known_error": "In our tests on over 100 crystals, our DFT code's and VASP's mean charges of an element differed by 0.01 e in the median, and by about 0.3 e at most, in perchlorates, where our DFT code's match a calculation with all the electrons."}, "notes": ["Sites are numbered by element in the order of the structure's list, and are given only where an element's atoms differ by 0.05 e or more.", "A Bader charge is not an oxidation state: in a salt it's usually smaller, and in an alloy it also counts how the atoms share the space.", "Our own script averages the atoms' charges, and gives any maximum of the density on a bond between two like atoms of a non-metal or metalloid to those atoms.", "Electrons between the atoms, as in an electride, count as an atom's unless the density has a maximum there.", "The remaining notes are on the crystal's structure and ground state.", "r²SCAN puts the magnetic metals Cr, Fe and Co too low in energy beside many of their compounds, so one that has been made can seem unstable, most of all where that element is among its competing phases.", "r²SCAN can give a metal moments that are too large, or that the real one lacks, and can choose the wrong order."], "caution": "The crystal's structure or ground state is in some doubt; see the notes after the results.", "values": {"mean_charges_e": {"La": 0.85, "Fe": -1.34, "Ag": -1.56}, "charges_of_unlike_sites_e": {"La1": 0.77, "La2": 0.87}, "mean_basin_volumes_Å3": {"La": 28.7, "Fe": 25.8, "Ag": 35.1}}, "structure": {"cell": {"a": 8.072, "c": 14.127}, "sites": [["La", "4c", 0, 0, 0], ["La", "16l", 0.1701, 0.6701, 0.1374], ["Fe", "8h", 0.3925, 0.8925, 0], ["Ag", "4a", 0, 0, 0.25]], "relaxed_in": "r²SCAN", "starting_structure": "a guess, made by putting other elements into a known structure and scaling its cell"}, "ground_state": {"method": "r²SCAN", "program": "our DFT code", "energy_above_hull_meV_per_atom": 123, "magnetic_order": "antiferromagnetic"}, "notes_on_the_results": {"notes": ["The remaining notes are on the crystal's structure and ground state.", "In its magnetic order, a distortion shifts atoms by up to 0.01 Å, which is averaged out in the structure that is given."]}, "run_times": {"this_property": ["Our DFT code, r²SCAN single point with Bader charges (32 atoms, 108 k-points, spin-polarised): 1.7 min on 16 vCPUs (AMD EPYC)."]}}